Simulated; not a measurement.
{"formula": "Zr6FeSi2", "space_group": "P-62m", "property": "magnetic moments under pressure", "method": {"name": "r²SCAN, from cells of slightly less and more volume with the shape and atoms relaxed, at 0 K", "program": "dft", "known_error": "In our tests of r²SCAN on three strongly magnetic metals, the net moment's fall with pressure was within 12% of the measured one in two of them, but three times too small in YFe₂, and in 29 crystals whose d ln m/d ln V was 1 or more, another meta-GGA found no magnetic order in half, and typically differed by a factor of two in the rest."}, "notes": ["The remaining notes are on the crystal's structure and ground state.", "r²SCAN puts the magnetic metals Cr, Fe and Co too low in energy beside many of their compounds, so one that has been made can seem unstable, most of all where that element is among its competing phases.", "r²SCAN can give a metal moments that are too large, or that the real one lacks, and can choose the wrong order."], "caution": "Some of these results are doubtful; see the notes after them.", "values": {"log_moment_slope_with_log_volume": 5.94, "hydrostatic_bulk_modulus_GPa": 103}, "structure": {"cell": {"a": 7.453, "c": 3.649}, "sites": [["Zr", "3f", 0.4127, 0, 0], ["Zr", "3g", 0.7495, 0, 0.5], ["Fe", "1a", 0, 0, 0], ["Si", "2d", "1/3", "2/3", 0.5]], "relaxed_in": "r²SCAN", "starting_structure": "a calculated one from the Alexandria database"}, "ground_state": {"method": "r²SCAN", "program": "dft", "energy_above_hull_meV_per_atom": 101, "magnetic_order": "ferromagnetic", "kind_of_order_is_decided_in_this_method": false}, "notes_on_the_results": {"notes": ["With 2% less and more volume (steps of 0.02 in ln V), and the shape and atoms relaxed, in the same magnetic order, the pressure changes by +2.11 and −1.99 GPa, which is a bulk modulus of 103 GPa. Each 1% of volume changes a by 0.12% and c by 0.77%.", "The integral of the spin density's size, which is 0.37 μB per atom, changes by −11.62% when squeezed and by +12.15% when stretched, so d ln m/d ln V is 5.94. The net moment changes by −0.349 and +0.385 μB per formula unit.", "Its elastic constants didn't settle whether the structure is mechanically stable, and these results are for it with its symmetry kept.", "The remaining notes are on the crystal's structure and ground state.", "The magnetic order is undecided, since the lowest states are too close to rank with confidence."]}, "run_times": {"this_property": ["r²SCAN relaxation in a fixed cell, 7 runs (9 atoms, 686 k-points, spin-polarised): from 21 s (2 steps) to 94 s (3 steps) on 16 vCPUs, summing to 4.6 min."]}}